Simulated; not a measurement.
{"formula": "Pt5SnGe", "space_group": "P4/mmm", "property": "relaxed structure and formation energy", "method": {"name": "r²SCAN", "program": "our DFT code", "known_error": "On alloys and other crystals with few anions or none in our tests, it missed measured formation enthalpies by 0.05 eV per atom and volumes by 1.5% on average. Its competing phases and elements may have used one too. Put on one zero, their energies agreed within 0.13 meV per atom in nine of ten, but about one magnetic run in fifty ended in another state."}, "notes": ["A learned potential took the relaxation's first steps, and DFT finished it. No distortion of lower symmetry was looked for, except any that an order of spins or orbitals brings, so the crystal may be unstable against one.", "The values with spin–orbit coupling rest on a further run, with no atom moved. All the others leave it out. In our tests on six compounds, our DFT code and VASP differed by 0.01 eV per atom on average in the coupling's effect on the formation energy.", "The hull is built from a list of measured and predicted phases of these elements, in the same method. Most of those were relaxed by a learned potential and then loosely by DFT, which in a few left the potential's cell as it was.", "In our tests the cohesive energies of 22 transition metals missed by 0.4 eV per atom on average, and a compound carries its elements' errors in proportion.", "The states at the Fermi level are averaged over about 0.1 eV.", "A label such as Pt1 counts that element's sites, in the structure's order.", "The formation energy is relative to fcc Pt, grey Sn and diamond Ge.", "Our list of phases has no other structure of this formula, so none was compared.", "r²SCAN puts grey tin, the reference for Sn, about 0.1 eV per atom too far below white tin, the metal (against the real difference in Mehl et al., arXiv:2010.07168). So a metal's formation energy can be about 0.1 eV too high for each Sn atom, as our fit to measured intermetallics also finds, with a wide scatter. That changes its energy above the hull only where elemental Sn is a competing phase."], "values": {"formation_energy_eV_per_atom": -0.422, "energy_above_hull_meV_per_atom": 0, "cohesive_energy_eV_per_atom": 5.5, "band_gap_eV": 0.0, "states_at_fermi_level_per_eV_per_atom": 0.12, "unenhanced_sommerfeld_coefficient_mJ_per_K2_per_mol_of_atoms": 0.29, "density_g_per_cm3": 16.91, "volume_Å3_per_atom": 16.37, "magnetic_order": "none", "formation_energy_with_spin_orbit_eV_per_atom": -0.373, "band_gap_with_spin_orbit_eV": 0.0, "states_at_fermi_level_with_spin_orbit_per_eV_per_atom": 0.13, "dimensions_of_bonding": 3, "is_polar": false, "nearest_neighbours_Å": {"Pt–Ge": 2.52, "Pt–Sn": 2.84}, "neighbours": {"Pt1": "4 Sn at 2.84 Å and 8 Pt at 2.86 Å [cuboctahedron]", "Pt2": "2 Ge at 2.52 Å (106° apart), 7 Pt (4 at 2.84, 2 at 2.86 and 1 at 3.04 Å) and 2 Sn at 2.86 Å", "Sn": "12 Pt (4 at 2.84 and 8 at 2.86 Å) [cuboctahedron]", "Ge": "8 Pt at 2.52 Å [cube]"}, "lowest_mixture_of_other_formulas": [{"formula": "Pt3Sn", "space_group": "Pm-3m", "share_of_atoms": 0.571, "formation_energy_eV_per_atom": -0.393, "structure_is_from": "the Materials Project"}, {"formula": "Pt2Ge", "space_group": "I4/mmm", "share_of_atoms": 0.429, "formation_energy_eV_per_atom": -0.428, "structure_is_by_analogy": true}], "energy_above_that_mixture_meV_per_atom": -15}, "structure": {"cell": {"a": 4.016, "c": 7.106}, "sites": [["Pt", "1a", 0, 0, 0], ["Pt", "4i", 0, 0.5, 0.2858], ["Sn", "1c", 0.5, 0.5, 0], ["Ge", "1b", 0, 0, 0.5]], "relaxed_in": "r²SCAN", "before_relaxation": {"source": "a calculated one from the Alexandria database", "space_group": "P4/mmm", "cell": {"a": 4.051, "c": 7.177}, "sites": [["Pt", "1a", 0, 0, 0], ["Pt", "4i", 0, 0.5, 0.2859], ["Sn", "1c", 0.5, 0.5, 0], ["Ge", "1b", 0, 0, 0.5]]}}, "notes_on_the_results": {"notes": ["The relaxed crystal is itself among the listed phases, one built by analogy with a form of Pt₅SnSi.", "No lower state came from starting with parallel spins.", "Its electrons could fill whole bands, but these overlap the next by at least 1.40 eV."]}, "run_times": {"relaxation_and_ground_state": ["The learned potential PET-MAD, first guess at the structure, which DFT may not use (7 atoms): 12 s on 4 vCPUs (AMD EPYC).", "Our DFT code, r²SCAN single point, 5 runs (7 atoms): from 6 s (72 k-points, spin-polarised) to 18 s (720 k-points) on 4 vCPUs (AMD EPYC), summing to 62 s.", "Our DFT code, r²SCAN relaxation (7 atoms, 384 k-points, 6 steps): 11 s on 4 vCPUs (AMD EPYC).", "Our DFT code, r²SCAN single point with band energies (7 atoms, 384 k-points, bands at 175 k-points): 21 s on 4 vCPUs (AMD EPYC).", "Our DFT code, r²SCAN single point with density of states (7 atoms, 196 k-points, 1,568-point k-mesh for the density of states): 13 s on 4 vCPUs (AMD EPYC).", "Our DFT code, r²SCAN+SOC single point with density of states (7 atoms, 196 k-points, 1,568-point k-mesh for the density of states): 18 s on 16 vCPUs (AMD EPYC).", "Together these used 13 vCPU-minutes."]}}